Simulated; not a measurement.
{"formula": "Na2BaCuV2O8", "space_group": "C2/c", "property": "band gap", "method": {"name": "HSE06, without phonons or spin–orbit coupling", "program": "dft", "known_error": "In our tests on nine magnetic oxides of copper, HSE06's gap was always wider than the measured one, by 1.4 eV on average."}, "notes": ["Whether the gap is direct is judged in the zone of the magnetic cell, which is twice as large as the crystal's primitive cell and folds its bands.", "Excitations within a partly filled d shell can absorb light far below this gap.", "The remaining notes are on the crystal's structure and ground state.", "r²SCAN can choose the wrong magnetic order, or give one to a crystal that really has none."], "structure": {"cell": {"a": 9.352, "b": 5.712, "c": 13.994, "beta": 92.92}, "sites": [["Na", "8f", 0.1608, 0.4267, 0.0882], ["Ba", "4e", 0, 0.8837, 0.25], ["Cu", "4a", 0, 0, 0], ["V", "8f", 0.1776, 0.4194, 0.3716], ["O", "8f", 0.0555, 0.1953, 0.3944], ["O", "8f", 0.1277, 0.3279, 0.9229], ["O", "8f", 0.1514, 0.1453, 0.5839], ["O", "8f", 0.1821, 0.4685, 0.253]], "relaxed_in": "r²SCAN", "starting_structure": "a measured one from the Crystallography Open Database"}, "values": {"band_gap_eV": 3.92, "gap_type": "direct", "least_direct_gap_eV": 3.92, "sizes_of_the_largest_moments_within_atomic_spheres_μB": {"Cu": 0.76}}, "ground_state": {"method": "r²SCAN", "program": "dft", "energy_above_hull_meV_per_atom": 1, "band_gap_eV": 1.76, "magnetic_order": "antiferromagnetic"}, "run_times": {"this_property": ["HSE06 single point with band energies (56 atoms, 12 k-points, bands at 6 k-points, spin-polarised): 2.0 min on 32 vCPUs (AMD EPYC)."]}}